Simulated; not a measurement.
{"formula": "Ba2Mg4AlGe3", "space_group": "P-4m2", "property": "relaxed structure and formation energy", "method": {"name": "r²SCAN", "program": "dft", "known_error": "On alloys and other crystals with few anions or none in our tests, it missed measured formation enthalpies by 0.05 eV per atom and volumes by 1.5% on average. Its competing phases and elements may have used any of our builds. Put on one zero, their energies agreed within 0.13 meV per atom in nine of ten, but about one magnetic run in fifty ended in another state."}, "notes": ["A learned potential took the relaxation's first steps, and DFT finished it. No distortion of lower symmetry was looked for, except any that an order of spins or orbitals brings, so the crystal may be unstable against one.", "The hull is built from a list of measured and predicted phases of these elements, in the same method. Most of those were relaxed by a learned potential and then loosely by DFT, which in a few left the potential's cell as it was.", "The states at the Fermi level are averaged over about 0.1 eV.", "A label such as Mg1 counts that element's sites, in the structure's order.", "The formation energy is relative to bcc Ba, hcp Mg, fcc Al and diamond Ge.", "Our list of phases has no other structure of this formula, so none was compared."], "values": {"formation_energy_eV_per_atom": -0.443, "energy_above_hull_meV_per_atom": 63, "cohesive_energy_eV_per_atom": 3.06, "band_gap_eV": 0.0, "states_at_fermi_level_per_eV_per_atom": 0.34, "unenhanced_sommerfeld_coefficient_mJ_per_K2_per_mol_of_atoms": 0.8, "density_g_per_cm3": 4.08, "volume_Å3_per_atom": 25.13, "magnetic_order": "none", "dimensions_of_bonding": 3, "is_polar": false, "nearest_neighbours_Å": {"Mg–Ge": 2.7, "Mg–Al": 2.82, "Ba–Ge": 3.54}, "neighbours": {"Ba": "6 Ge (4 at 3.54 and 2 at 3.76 Å), 8 Mg (4 at 3.55 and 4 at 3.70 Å) and 2 Al at 3.76 Å [1 more Ge at 4.42 Å]", "Mg1 and Mg2": "4 Ge at 2.79 Å, 4 Mg at 3.28 Å and 4 Ba at 3.70 Å", "Mg3": "3 Ge (1 at 2.70 and 2 at 2.82 Å), 2 Al at 2.82 Å and 4 Ba at 3.55 Å", "Al": "4 Mg at 2.82 Å, 4 Ge at 3.28 Å and 4 Ba at 3.76 Å [distorted cuboctahedron]", "Ge1": "4 Mg at 2.82 Å, 4 Al at 3.28 Å and 4 Ba at 3.76 Å [distorted cuboctahedron]", "Ge2": "5 Mg (1 at 2.70 and 4 at 2.79 Å) and 4 Ba at 3.54 Å"}, "lowest_mixture_of_other_formulas": [{"formula": "Ba5Mg19Ge12", "space_group": "P-62m", "share_of_atoms": 0.588, "formation_energy_eV_per_atom": -0.485, "structure_is_by_analogy": true}, {"formula": "BaMgGe", "space_group": "P4/nmm", "share_of_atoms": 0.269, "formation_energy_eV_per_atom": -0.643, "structure_is_from": "the Materials Project"}, {"formula": "BaAl4", "space_group": "I4/mmm", "share_of_atoms": 0.107, "formation_energy_eV_per_atom": -0.28, "structure_is_from": "the Materials Project"}, {"formula": "BaAl2Ge2", "space_group": "Pnma", "share_of_atoms": 0.036, "formation_energy_eV_per_atom": -0.495, "structure_is_from": "the Materials Project"}], "energy_above_that_mixture_meV_per_atom": 63}, "structure": {"cell": {"a": 4.64, "c": 11.673}, "sites": [["Ba", "2g", 0, 0.5, 0.2465], ["Mg", "1a", 0, 0, 0], ["Mg", "1b", 0.5, 0.5, 0], ["Mg", "2g", 0, 0.5, 0.6367], ["Al", "1c", 0.5, 0.5, 0.5], ["Ge", "1d", 0, 0, 0.5], ["Ge", "2g", 0, 0.5, 0.8679]], "relaxed_in": "r²SCAN", "before_relaxation": {"source": "a calculated one from the Alexandria database", "space_group": "P-4m2", "cell": {"a": 4.67, "c": 11.7}, "sites": [["Ba", "2g", 0, 0.5, 0.2485], ["Mg", "1a", 0, 0, 0], ["Mg", "1b", 0.5, 0.5, 0], ["Mg", "2g", 0, 0.5, 0.6345], ["Al", "1c", 0.5, 0.5, 0.5], ["Ge", "1d", 0, 0, 0.5], ["Ge", "2g", 0, 0.5, 0.8673]]}}, "notes_on_the_results": {"notes": ["No moments survive from a start with parallel spins."]}, "run_times": {"relaxation_and_ground_state": ["The learned potential PET-MAD, first guess at the structure, which DFT may not use (10 atoms): 10 s on 4 vCPUs (AMD EPYC).", "r²SCAN single point, 4 runs (10 atoms): from 14 s (36 k-points, spin-polarised) to 25 s (384 k-points) on 4 vCPUs (AMD EPYC), summing to 77 s.", "r²SCAN relaxation (10 atoms, 144 k-points, 5 steps): 18 s on 4 vCPUs (AMD EPYC).", "r²SCAN relaxation (10 atoms, 384 k-points, 4 steps): 14 s on 16 vCPUs (AMD EPYC).", "r²SCAN single point with band energies (10 atoms, 196 k-points, bands at 101 k-points): 12 s on 16 vCPUs (AMD EPYC).", "Together these used 14 vCPU-minutes."]}}